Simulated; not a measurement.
{"formula": "AgTaO3", "space_group": "R3c", "property": "relaxed structure and ground state", "method": {"name": "r²SCAN", "program": "dft", "spin_orbit_shift_from": {"band gap": "r²SCAN+SOC", "formation energy": "r²SCAN+SOC"}, "in_general": "The crystal is relaxed with density functional theory in a plane-wave PAW code, using r²SCAN, a meta-GGA functional, with spin. DFT starts from a learned potential's guess (PET-MAD or PET-OMat) where that lies near the starting structure, and from the starting structure too where the guess goes far. A few collinear magnetic orders are tried wherever a moment survives, and the relaxation keeps the starting symmetry unless such an order lowers it. All this is at 0 K, for perfectly ordered crystals, without zero-point energy, spin–orbit coupling, a Hubbard U or long-range dispersion forces."}, "structure": {"cell": {"a": 5.522, "c": 13.766}, "sites": [["Ag", "6a", 0, 0, 0], ["Ta", "6a", 0, 0, 0.2511], ["O", "18b", -0.0006, 0.4417, 0.4982]], "relaxed_in": "r²SCAN", "starting_structure": "a measured one from the Crystallography Open Database", "before_relaxation": {"space_group": "R3c", "cell": {"a": 5.528, "c": 13.716}, "sites": [["Ag", "6a", 0, 0, 0], ["Ta", "6a", 0, 0, 0.2492], ["O", "18b", 0.0097, 0.4499, 0.4982]]}}, "values": {"volume_Å3_per_atom": 12.12, "density_g_per_cm3": 9.23, "formation_energy_eV_per_atom": -2.232, "cohesive_energy_eV_per_atom": 6.1, "band_gap_eV": 2.34, "least_direct_gap_eV": 2.43, "formation_energy_with_spin_orbit_eV_per_atom": -2.226, "band_gap_with_spin_orbit_eV": 2.28, "magnetic_order": "none"}, "measured": ["Measured at an unlisted temperature: a = 5.528 Å and c = 13.716 Å (Zeitschrift für Kristallographie 177, 53, 1986; COD 8103400). The relaxed volume is 0.1% larger. In the measured cell, the relaxed fractional coordinates put every atom within 0.06 Å of its measured place."], "notes_on_the_results": {"notes": ["Relaxed AgTaO₃: space group R3c, which is within 0.1 Å of space group R-3c, 10 atoms in the primitive cell, 12.12 Å³ per atom, 9.23 g/cm³", "Neighbours: Ag has 9 O (3 at 2.44, 3 at 2.79 and 3 at 2.83 Å) [3 more O at 3.08 Å]. Ta has 6 O (3 at 1.97 and 3 at 2.01 Å) [TaO₆ octahedron]. O has 2 Ta at 1.97 and 2.01 Å (161° apart) and 3 Ag (1 at 2.44, 1 at 2.79 and 1 at 2.83 Å). The shortest Ag–Ta distance is 3.38 Å, Ag–Ag 3.93 Å and Ta–Ta 3.93 Å.", "Formation energy: −2.232 eV per atom, from fcc Ag (space group Fm-3m), bcc Ta (space group Im-3m) and O₂ molecules.", "Magnetism: no moments survive from a start with parallel spins.", "Band gap (r²SCAN): 2.34 eV, indirect, from a point near k = (0.53, 0, 0.11) to the zone-boundary point k = (0, 0.5, 1). The least direct gap is 2.43 eV, at the zone-boundary point k = (0, 0.5, 1). Here k is in the reciprocal axes of the conventional cell.", "Band gap in r²SCAN, with spin–orbit coupling: 2.28 eV, against 2.34 eV without it. With it the least direct gap is 2.29 eV.", "In r²SCAN the coupling raises the formation energy by 0.006 eV per atom, to −2.226."]}, "run_times": {"this_calculation": ["r²SCAN single point, 2 runs (10 atoms, 4×4×4 k-mesh): 5 s and 6 s (spin-polarised) on 4 vCPUs (AMD EPYC).", "r²SCAN relaxation (10 atoms, 4×4×4 k-mesh, 6 steps): 8 s on 4 vCPUs (AMD EPYC).", "r²SCAN relaxation (10 atoms, 7×7×7 k-mesh, 2 steps): 8 s on 16 vCPUs (AMD EPYC).", "r²SCAN single point with band energies, 2 runs (10 atoms, 4×4×4 k-mesh): 6 s (bands at 18 k-points) and 9 s (bands at 62 k-points) on 4 vCPUs (AMD EPYC).", "r²SCAN+SOC single point with band energies (10 atoms, 4×4×4 k-mesh, bands at 10 k-points): 12 s on 4 vCPUs (AMD EPYC).", "Together these used 5.2 vCPU-minutes."]}}